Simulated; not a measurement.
{"formula": "In3AsSe3", "space_group": "Cm", "property": "point defect", "of": {"defect": "As vacancy"}, "method": {"name": "r²SCAN+rVV10 supercell at one k-point, searched from several starting structures in PBEsol, corrected for its size, and set against HSE06's band edges", "program": "VASP 6.6.1, with our DFT code for the band edges and the permittivity, and pydefect 0.10.1 for the correction", "known_error": "This sort of defect wasn't checked systematically, but donors' levels deeper than 0.1 eV were 0.4 eV from measured ones on average, and anion vacancies' 0.6 eV, and localised holes were up to 0.8 eV too deep; formation energies were 0.5 eV off for Schottky and Frenkel pairs, nearly all in halides, and a like calculation of neutral oxygen vacancies was 0.8 eV off."}, "notes": ["Charges from −1 to −3 were calculated, in a supercell of 56 atoms whose images lie 11.0 Å apart. There, at one mean-value k-point, away from Γ, VASP relaxed nine defect structures with PBEsol, and then, with r²SCAN+rVV10, the best at each charge that the defect held. A relaxation stops, often at its first step in the second functional, once it is predicted to gain under 4 meV more in the first or 8 meV in the second, and that gain is counted. One that runs out of steps may have up to 50 meV left. The size correction (after Kumagai and Oba) uses a static permittivity of 10.1 to 16.7 by axis, from our DFT code's perturbation theory with r²SCAN. That functional gives this crystal a direct gap of only 0.50 eV, so the permittivity is a rough one, from a coarse k-mesh that avoids the points of high symmetry."], "caution": "Some of these results are doubtful; see the notes after them.", "values": {"host_band_gap_eV": 0.91, "stable_charges": [0, -1], "further_charges_may_be_stable": true, "transition_levels": [{"charges": "0/-1", "above_valence_band_eV": 0.35, "below_conduction_band_eV": 0.56, "kind": "hole localised at the defect"}], "formation_energy_with_fermi_level_at_valence_band_top_eV": {"0": 1.9, "-1": 2.25, "-2": 3.88}, "formation_energy_with_fermi_level_in_mid_gap_eV": 1.8, "growth_for_these_energies": {"favours_the_defect": "most", "chemical_potentials_from_elements_at_0_K_eV": {"As": -0.17}, "in_equilibrium_with": ["the phases into which the crystal would decompose, in its place", "solid InAs from the Materials Project", "solid In₂Se₃ (structure by analogy)", "solid InSe from the Materials Project"]}, "opposite_growth": {"chemical_potentials_from_elements_at_0_K_eV": {"As": 0.0}, "in_equilibrium_with": ["the phases into which the crystal would decompose, in its place", "elemental As"], "adds_to_formation_energy_eV": 0.17}, "unpaired_electrons": {"0": 1, "-1": 0}, "capture_of_a_carrier": {"charge_before": 0, "captures": "electron", "zero_phonon_line_eV": 0.56, "relaxation_energy_eV": 0.47, "mean_phonon_energy_meV": 15, "huang_rhys_factor": 31.6, "classical_barrier_to_nonradiative_capture_eV": 0.0, "emission_peak_if_radiative_eV": null, "emission_width_at_300_K_eV": null}}, "structure": {"cell": {"a": 13.842, "b": 4.151, "c": 7.222, "beta": 100.05}, "sites": [["In", "2a", 0, 0, 0], ["In", "2a", 0.2285, 0, 0.7639], ["In", "2a", 0.488, 0, 0.4961], ["As", "2a", 0.4215, 0, 0.8107], ["Se", "2a", 0.1847, 0, 0.0887], ["Se", "2a", 0.6791, 0, 0.5337], ["Se", "2a", 0.9121, 0, 0.2988]], "relaxed_in": "r²SCAN+rVV10", "starting_structure": "a calculated one from the Materials Project"}, "ground_state": {"method": "r²SCAN+rVV10", "program": "our DFT code", "energy_above_hull_meV_per_atom": 18, "magnetic_order": "none"}, "notes_on_the_results": {"notes": ["Aligned by the mean electrostatic potential, HSE06's valence-band top lies 0.29 eV below r²SCAN+rVV10's, and its conduction-band bottom 0.19 eV above r²SCAN+rVV10's, whose gap is 0.43 eV with the supercell's settings. Unless it is said below, a deep level stays put while those edges move, so its depth changes by that edge's shift.", "At the level (0/−1) the hole is localised on a pair of Se that were 4.05 Å apart. Its energy is taken from the orbital that it empties, in the distorted cell with that orbital filled, since r²SCAN would spread it out, and moves with the valence-band top from r²SCAN to HSE06. It isn't known whether the defect can turn positive, since no starting structure put a second hole into the first one's distortion.", "At a charge of −1, its 4 nearest In (at first 2.60 to 2.63 Å away) move about 0.35 Å inwards. At a charge of 0 the defect has the localised hole. It is shared by two Se, which close from 4.05 to 3.38 Å and hold 43% and 32% of its orbital.", "These energies put the crystal 18 meV per atom above its competing phases of other formulas, which is within the functional's error, so it is taken as level with them, which narrows the chemical potentials' range or fixes them.", "At a charge of 0 the defect can capture an electron from the conduction-band bottom, which frees 0.56 eV. The atoms then move, by 7.6 amu^½ Å in mass-weighted distance, and give 0.47 eV to phonons, so the emission peaks at 0.09 eV. Of that relaxation, 0.09 eV is the correction for the cell's size, mostly for the ions' polarisation beyond it. The motion and its forces are only those within the cell. By the forces that set off that motion, the phonons' mean energy is 15 meV, and so the Huang–Rhys factor is 32. That makes the band 0.20 eV wide at half its height in the cold, and 0.37 eV at 300 K. The two states' parabolas cross 0.00 eV up, which is the classical barrier to capture without light. Any error in HSE06's gap passes into these energies. Stiff modes rule the phonons' mean energy, so the Huang–Rhys factor is a lower bound. By these energies so much of what the capture frees goes to phonons that it would hardly give light, so its peak and width are only for information. In our tests in GaN, this method's emission peaks were 0.15 to 0.9 eV too low.", "No run was made at a positive charge, since the search stops where PBEsol shows no level of the defect's own for more holes, so such a state isn't ruled out.", "By this method a hole also traps itself in the perfect crystal, by 0.15 eV, so no more than the rest of its depth binds it to the defect.", "With the Fermi level at the valence-band top, the formation energy is 5.50 eV at a charge of −3. By these runs that charge is never stable, and in a larger cell the defect may not keep it.", "The remaining notes are on the crystal's structure and ground state.", "In r²SCAN+rVV10, a gap as narrow as this crystal's is often half the real one, or less."]}, "run_times": {"this_property": ["Our DFT code, r²SCAN single point, 2 runs (7 atoms): 6 s (48 k-points) and 22 s (200 k-points) on 4 vCPUs (Intel Xeon).", "Our DFT code, r²SCAN single point with band energies, 3 runs (7 atoms): from 18 s (120 k-points, bands at 16 k-points) to 27 s (120 k-points, bands at 194 k-points) on 4 vCPUs, summing to 69 s.", "Our DFT code, HSE06 single point with band energies (7 atoms, 80 k-points, bands at 1 k-point): 2.5 min on 16 vCPUs (AMD EPYC).", "Our DFT code, r²SCAN DFPT permittivity and Born charges with their ground state (7 atoms, 48 k-points): 6.0 min on 4 vCPUs (Intel Xeon Platinum 8488C).", "Our DFT code, r²SCAN DFPT Γ-point phonons with their ground state (7 atoms, 48 k-points): 37 min on 4 vCPUs (Intel Xeon).", "pydefect, finite-size charge corrections, 29 runs: 2 to 3 s each on 4 vCPUs, summing to 68 s.", "Its runs, timed or not, include those on the perfect crystal, and any on an element, but not those behind its hull of competing phases."]}}